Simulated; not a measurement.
{"material": "amorphous Hf₃₉Zr₃₆La₂₅ oxide", "nominal_atomic_percent": {"Hf": 13.57, "La": 8.7, "O": 65.22, "Zr": 12.52}, "how_its_cells_were_made": "The learned potential PET-MAD-S 1.6 cooled 6 melts of about 101 atoms (starting temperature 4400 to 4500 K) at 96 to 99 K/ps, with its pressure corrected to DFT's, to 45% of their starting temperature, and then to 300 K in a few ps. VASP, in r²SCAN+rVV10 without spin, then relaxed each glass's atoms and volume at 0 K. Springs kept the hot anions from pairing. So fast a quench leaves more disorder than a real glass has, and the composition may really crystallise or unmix.", "cell": "Number 2 of 6. One cell's values scatter about the glass's.", "atoms_in_the_cell": {"Hf": 13, "La": 10, "O": 65, "Zr": 12}, "structure": {"method": "A learned potential's quench, last relaxed in r²SCAN+rVV10 by our DFT code.", "cubic_cell_side_angstrom": 10.925, "positions_angstrom": {"Hf": [[8.83, 8.72, 9.23], [2.78, 2.08, 8.07], [2.22, 2.67, 0.25], [8.61, 3.12, 10.41], [5.53, 8.21, 10.78], [3.39, 5.28, 8.45], [4.99, 10.86, 9.41], [5.04, 7.55, 3.02], [6.06, 4.0, 6.86], [3.28, 3.77, 4.8], [5.42, 3.06, 10.15], [8.01, 0.72, 7.11], [0.16, 0.91, 1.49]], "La": [[2.09, 8.82, 0.64], [5.67, 7.63, 6.37], [5.85, 3.45, 2.84], [4.19, 0.16, 2.43], [8.63, 2.16, 4.18], [4.8, 0.36, 5.78], [0.99, 0.84, 5.24], [0.57, 5.05, 2.46], [7.92, 6.03, 1.39], [0.14, 5.93, 9.78]], "O": [[10.06, 6.7, 5.94], [3.32, 8.77, 2.75], [9.11, 8.81, 4.71], [2.28, 0.8, 1.29], [4.55, 3.21, 8.01], [6.98, 3.68, 0.56], [3.82, 1.64, 9.92], [0.66, 1.55, 10.31], [5.47, 9.45, 4.16], [4.56, 10.06, 0.33], [3.5, 0.17, 7.94], [1.59, 9.95, 9.58], [7.07, 9.51, 10.21], [2.96, 2.15, 6.07], [9.1, 1.56, 0.81], [5.23, 4.32, 5.11], [2.94, 5.07, 6.45], [9.55, 4.11, 5.55], [1.16, 6.98, 3.96], [0.54, 9.89, 1.95], [7.43, 5.5, 6.62], [4.45, 4.87, 10.14], [3.77, 9.04, 6.4], [4.01, 7.28, 0.9], [7.06, 2.4, 6.3], [4.25, 3.12, 1.02], [2.23, 3.67, 9.24], [6.46, 1.23, 10.39], [9.68, 1.53, 6.1], [0.77, 1.88, 7.66], [0.91, 10.18, 7.15], [6.42, 8.41, 1.74], [1.92, 4.88, 0.51], [6.91, 7.27, 4.26], [6.45, 6.51, 10.37], [7.55, 7.79, 7.95], [5.26, 5.85, 7.84], [2.91, 10.66, 4.51], [5.59, 5.7, 2.22], [7.49, 0.06, 5.21], [1.55, 7.72, 6.49], [10.49, 1.18, 3.39], [9.64, 10.3, 10.31], [8.81, 9.52, 2.09], [6.9, 3.83, 8.93], [2.43, 6.96, 9.0], [6.89, 0.46, 2.46], [7.93, 4.41, 3.46], [9.23, 10.07, 7.6], [4.49, 8.82, 9.05], [10.58, 8.02, 8.44], [0.51, 4.83, 7.56], [1.24, 4.11, 4.67], [3.23, 4.64, 2.96], [9.08, 1.83, 8.66], [6.24, 0.02, 7.78], [0.86, 2.82, 1.72], [8.89, 6.91, 10.13], [0.39, 7.28, 1.24], [0.58, 9.39, 4.65], [4.05, 7.07, 4.68], [9.64, 4.48, 0.53], [9.26, 4.51, 8.85], [4.34, 2.09, 3.89], [9.48, 6.54, 3.11]], "Zr": [[2.5, 8.92, 8.02], [10.11, 3.31, 7.32], [7.84, 10.85, 0.73], [7.53, 5.91, 8.77], [10.55, 8.39, 3.01], [3.8, 5.28, 1.1], [7.48, 9.52, 3.72], [2.58, 8.59, 4.69], [10.46, 8.68, 6.38], [0.04, 0.2, 8.9], [8.51, 5.85, 4.84], [1.01, 5.78, 5.84]]}}, "density": {"method": "The volume that VASP's r²SCAN+rVV10 gave after the learned potential's quench.", "known_error": "It was 4% from the measured density (root mean square) in 45 oxide glasses and dense films.", "g_per_cm3": 7.44}, "thermal_conductivity": {"method": "Calculated by the harmonic theory of Allen and Feldman, in r²SCAN+rVV10 without spin, by our plane-wave PAW DFT code. That relaxed the cell's atoms again at its volume, to 0.003 eV/Å, and found its force constants by perturbation theory, at 500 eV and Γ. They were interpolated to 4×4×4 wavevectors, with the long-ranged forces of the Born charges. A mode's diffusivity sums its couplings to the others by the heat flux, and we gave that sum's delta function a Gaussian's standard deviation of 1 meV, which is four spacings of the lower half of the modes. The modes have Bose–Einstein statistics, and the structure is frozen at every temperature. Anharmonicity, the long free paths of sound waves, any electrons' heat and a film's interfaces are left out.", "known_error": "It usually reads low, and it failed its check on films. For about 55 bulk oxide glasses at room temperature, it gave a median 0.8 of the measured value, and 0.65 to 1.1 for eight in ten. About a quarter of those were measured as diffusivities, which we multiplied by our own heat capacities. For 19 oxide and nitride films the median was 0.8 too, but that range was 0.5 to 1.6, and it predicted the changes between one laboratory's films no better than assuming none. In–Zn and In–Ga–Zn oxides read 0.45 to 0.75, and no oxide of Hf or Zr could be checked. Other temperatures are nearly unchecked, and the cold values can be much lower still, as Si₃N₄'s was at 100 K.", "at_300_k_w_per_m_k": 0.873, "along_x_y_and_z_at_300_k_w_per_m_k": [0.842, 0.874, 0.904], "by_temperature_w_per_m_k": {"100 K": 0.435, "150 K": 0.606, "200 K": 0.729, "250 K": 0.814, "300 K": 0.873, "400 K": 0.944, "500 K": 0.983, "600 K": 1.01}}, "dielectric_response": {"method": "Perturbation theory in r²SCAN+rVV10 by our DFT code, on a shifted 2×2×2 mesh, with the ions' part from the harmonic modes at Γ. One soft mode can dominate that part in a cell.", "known_error": "These weren't themselves checked against measurements. In 356 oxide cells both constants were a median 2% above those of a method in VASP, whose static constant erred by about 25% against measured oxides. That one was 1.6 to 1.8 times too high for five of nine films with much La or Zr, and only 0.4 to 0.6 of the four highest measured constants, those of Nb₂O₅, SrTa₂O₆, LaLuO₃ and a bismuth borate.", "electronic_dielectric_constant": 4.63, "static_dielectric_constant": 25.0, "mean_born_charges_e": {"Hf": 5.03, "La": 4.28, "O": -2.62, "Zr": 5.16}}, "run_times": ["r²SCAN+rVV10 relaxation, perturbation theory with a field and Allen–Feldman sums in our DFT code (100 atoms): 877 s on 16 vCPUs (AMD EPYC)."]}